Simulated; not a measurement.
{"formula": "SnSe", "space_group": "Pnma", "property": "point defect", "of": {"defect": "F on Se's site"}, "method": {"name": "DD-RSH-CAM supercell at one k-point, with the atoms held where r²SCAN+rVV10 left them after a search in PBEsol, and corrected for its size", "program": "VASP 6.6.1, with our DFT code for the band gap and the permittivities, and pydefect 0.10.1 for the correction", "known_error": "Seventeen donors' levels were 0.19 eV from measured ones on average, but the six deeper than 0.1 eV were 0.4 off and the worst 1.7."}, "notes": ["Charges from +1 to −1 were calculated, in a supercell of 48 atoms whose images lie 10.0 Å apart. There, at one mean-value k-point, away from Γ, VASP relaxed twelve defect structures with PBEsol, and then, with r²SCAN+rVV10, the best at each charge that the defect held. A relaxation stops, often at its first step in the second functional, once it is predicted to gain under 4 meV more in the first or 8 meV in the second, and that gain is counted. One that runs out of steps may have up to 50 meV left. The size correction (after Kumagai and Oba) uses a static permittivity of 26 to 37 by axis.", "Only the nearest neighbours are listed, so longer bonds may be left out.", "A shallow level's depth isn't the hybrid's own, since the model takes its mass and permittivity from the study in r²SCAN."], "caution": "The crystal's structure or ground state is in some doubt; see the notes after the results.", "structure": {"cell": {"a": 11.528, "b": 4.121, "c": 4.577}, "sites": [["Sn", "4c", 0.1179, 0.25, 0.1162], ["Se", "4c", 0.3536, 0.25, 0.0145]], "relaxed_in": "r²SCAN+rVV10", "starting_structure": "a calculated one from the Open Quantum Materials Database"}, "values": {"host_band_gap_eV": 0.97, "stable_charges": [1, 0], "transition_levels": [{"charges": "+1/0", "above_valence_band_eV": 0.97, "below_conduction_band_eV": 0.0, "kind": "shallow donor"}]}, "ground_state": {"method": "r²SCAN+rVV10", "program": "our DFT code", "energy_above_hull_meV_per_atom": 0, "magnetic_order": "none"}, "notes_on_the_results": {"notes": ["VASP then ran DD-RSH-CAM on three of the defect's structures and on the perfect cell, with the atoms held. Those are the states that were stable in r²SCAN or might become so, and the hybrid hasn't tested any other charge. The valence-band top is the perfect cell's highest level, moved by r²SCAN's step from its k-point to the true top, and the gap of 1.0 eV is DD-RSH-CAM's by our DFT code. These values leave out spin–orbit coupling, which narrows the ground state's gap by 0.03 eV. DD-RSH-CAM's share of exact exchange falls from 100% at short range to 7% at long range, which is the inverse of the crystal's electronic permittivity, and is half way between at 0.4 Å.", "As the Fermi level rises through the gap, the defect's charge goes from +1 to 0. (+1/0) is shallow: no deeper state of its electron was found, and a hydrogen-like model with a calculated band mass of 0.24 free-electron masses binds it by under 0.01 eV. No negative state was found to be stable in the gap (though the crossing (+1/−1) lies only 0.06 eV inside the conduction band).", "Counting from the valence-band top, the study from r²SCAN+rVV10's energies, in HSE06's gap of 1.0 eV, has (+1/−1) at 0.97 eV. That puts (+1/−1) 0.08 eV below HSE06's conduction-band bottom.", "At a charge of +1, it has 2 Sn at 2.21 to 2.26 Å, where Se had 3 Sn at 2.77 Å (of which 1 Sn is now 3.61 Å away), and lies 0.8 Å off the site.", "The remaining notes are on the crystal's structure and ground state.", "The crystal's relaxation began in space group Pmc2_1 with 8 atoms in the primitive cell, and ended within 0.03 Å of the higher symmetry of space group Pnma.", "At its size, the gap in r²SCAN+rVV10 is typically 20 to 40% too narrow, by our tests, and can be under half the real one."]}, "run_times": {"this_property": ["Our DFT code, r²SCAN DFPT permittivity and Born charges with their ground state (8 atoms, 100 k-points, 440-point k-mesh for the density and further k-points of its own for the field's response): 76 s on 16 vCPUs (AMD EPYC).", "Our DFT code, RPA@r²SCAN dielectric matrix at one q-point with its ground state (8 atoms, 4 k-points, 907 empty bands, 150 eV screening cutoff): 15 s on 16 vCPUs (AMD EPYC).", "Our DFT code, DD-RSH-CAM single point (8 atoms, 72 k-points): 73 s on 16 vCPUs (Intel Xeon).", "Our DFT code, DD-RSH-CAM's screened stand-in single point with band energies (8 atoms, 72 k-points, bands at 5 k-points): 3.0 min on 16 vCPUs (Intel Xeon).", "Our DFT code, r²SCAN single point, 2 runs (8 atoms): 8 s (48 k-points) and 13 s (192 k-points) on 4 vCPUs (AMD EPYC).", "Our DFT code, r²SCAN single point with band energies, 3 runs (8 atoms, 48 k-points): from 11 s (bands at 27 k-points) to 17 s (bands at 50 k-points) on 4 vCPUs (AMD EPYC), summing to 45 s.", "Our DFT code, HSE06 single point with band energies (8 atoms, 72 k-points, bands at 5 k-points): 94 s on 16 vCPUs (AMD EPYC).", "Our DFT code, r²SCAN single point with band energies (8 atoms, 96 k-points, bands at 4 k-points): 16 s on 4 vCPUs (Intel Xeon).", "Our DFT code, r²SCAN DFPT Γ-point phonons, permittivity and Born charges with their ground state (8 atoms, 100 k-points, 440-point k-mesh for the density and further k-points of its own for the field's response): 2.2 min on 16 vCPUs (AMD EPYC).", "pydefect, finite-size charge corrections, 12 runs: 2 to 3 s each on 4 vCPUs (AMD EPYC), summing to 34 s.", "Its runs, timed or not, include those on the perfect crystal, and the semilocal search for the defect's structures."]}}